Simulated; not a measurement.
{"formula": "K2PbZnCl6", "space_group": "R-3", "property": "effective masses", "method": {"name": "r²SCAN+rVV10 without spin–orbit coupling or phonons, as the bare bands' conductivity masses, averaged over each edge's carriers at 300 K", "program": "The DFT code and BoltzTraP2 26.3.1", "known_error": "Without spin–orbit coupling, masses in compounds of Tl, Pb, Bi, Po or At can be far off, and in our tests on two lead chalcogenides were about four times the measured ones or more."}, "notes": ["A carrier's mass is the harmonic mean over directions.", "The distance to the next band is the least at one k-point, among the states within 0.1 eV of the edge.", "Spin–orbit coupling on its heavy atoms can change the masses markedly.", "Coordinates of k are in the reciprocal axes of the conventional cell.", "The remaining notes are on the crystal's structure and ground state.", "Without spin–orbit coupling, the gap in r²SCAN+rVV10 of a halide of Tl or Pb is typically about 10% too narrow.", "With spin–orbit coupling a gap in r²SCAN+rVV10 is usually too narrow, so it needn't be nearer the real one than the gap without."], "values": {"electron_mass_mₑ": 0.5, "electron_masses_by_direction_mₑ": {"in the ab plane": 0.49, "along c": 0.52}, "electron_density_of_states_mass_mₑ": 1.0, "effective_density_of_conduction_states_at_300_K_per_cm3": 2.6e+19, "conduction_bottom_at": "zone-boundary point k = (0.5, 0, 0.5)", "distance_to_the_next_conduction_band_eV": 1.21, "hole_mass_mₑ": 1.1, "hole_masses_by_direction_mₑ": {"in the ab plane": 1.0, "along c": 1.1}, "hole_density_of_states_mass_mₑ": 2.6, "effective_density_of_valence_states_at_300_K_per_cm3": 1e+20, "valence_top_at": "zone-boundary point k = (0, 0.5, 1)", "distance_to_the_next_valence_band_eV": 0.83}, "structure": {"cell": {"a": 7.412, "c": 17.22}, "sites": [["K", "6c", 0, 0, 0.2654], ["Pb", "3a", 0, 0, 0], ["Zn", "3b", 0, 0, 0.5], ["Cl", "18f", 0.0336, 0.4318, 0.2475]], "relaxed_in": "r²SCAN+rVV10", "starting_structure": "a calculated one from the Alexandria database"}, "ground_state": {"method": "r²SCAN+rVV10", "program": "dft", "energy_above_hull_meV_per_atom": 62, "magnetic_order": "none"}, "run_times": {"this_property": ["r²SCAN+rVV10 single point with band energies (10 atoms, 50 k-points, bands at 40 k-points): 24 s on 4 vCPUs (Intel Xeon).", "r²SCAN+rVV10 single point with band energies, 4 runs (10 atoms, 50 k-points): from 8 s (bands at 261 k-points) to 23 s (bands at 268 k-points) on 16 vCPUs, summing to 60 s.", "BoltzTraP2, band interpolation and Boltzmann transport (10 atoms, 2 bands, 529 irreducible k-points): 4 s on 4 vCPUs (Intel Xeon).", "Together these used 18 vCPU-minutes."]}}